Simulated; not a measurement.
{"formula": "CaAuZn2Si", "space_group": "I4mm", "property": "orbital make-up of the electronic states", "method": {"name": "r²SCAN, with Löwdin's projections of the states", "program": "our DFT code", "known_error": "In our tests on 61 crystals, our DFT code and VASP agreed within 0.05 eV on a centre and 1 point on a share nine times in ten, but another choice of orbitals often changes a share by 10 to 60% of itself, and typically moves a centre by 0.1 eV, or by 0.3 for an early metal's d and 0.7 for a metal's p."}, "notes": ["Our DFT code projects the states on free atoms' orbitals, made orthogonal by Löwdin's method, and our own script averages over energy, so counts and shares are approximate.", "A shell's centre is the mean energy of the middle 80% of its filled states, over all its element's atoms, and its marks are the means around their 10% and 90% points. Its count includes its share of the bonds, so a formally empty shell has one too.", "In our tests against measurement (in arXiv:1505.05245 and arXiv:2007.11150), r²SCAN put the d states of Zn and Cd 1.6 to 3.2 eV too high.", "Energies are from the Fermi level, and states are counted down to −12 eV, or −17 for Zn 3d and Si 3p. A shell may have gaps between its marks, so its centre is a mean and needn't be a level. Weight in a distant band can pull a mark far out, and the centre too.", "Densities of states are of both spins, and are converged to about 5%, except beside narrow peaks and in dips. Those at the Fermi level are averaged over about 0.1 eV, so beside a steep edge they take in its tail.", "The empty d shell of Ca is projected on for the shares, and not for the counts.", "The d shell of Ca is wide enough to take in part of the neighbours' states, so its weight at the Fermi level can be too high.", "These states are calculated without spin–orbit coupling, which would split Au 5d."], "caution": "Some of these results are doubtful; see the notes after them.", "values": {"filled_shells": {"Au 5d": {"electrons_per_atom": 9.8, "centre_eV": -5.09, "lower_mark_eV": -6.5, "upper_mark_eV": -4.1}, "Zn 3d": {"electrons_per_atom": 10.0, "centre_eV": -7.52, "lower_mark_eV": -7.8, "upper_mark_eV": -6.9}, "Si 3p": {"electrons_per_atom": 4.1, "centre_eV": -2.94, "lower_mark_eV": -6.7, "upper_mark_eV": -0.6}}, "states_at_the_fermi_level_per_eV_per_atom": 0.28, "mean_states_per_eV_per_atom_in_ranges_from_the_fermi_level": {"−1.5 to 0 eV": 0.37, "−0.3 to 0 eV": 0.31, "0 to 0.3 eV": 0.27, "0 to 1.5 eV": 0.26}, "shares_at_the_fermi_level_percent": {"Ca 3d": 23, "Si 3p": 22, "Au 5d": 4, "Zn 3d": 1, "the rest": 50}, "states_at_the_fermi_level_per_eV_per_atom_of_its_element": {"Ca 3d": 0.32, "Au 5d": 0.06, "Zn 3d": 0.008, "Si 3p": 0.3}}, "structure": {"cell": {"a": 4.122, "c": 10.979}, "sites": [["Ca", "2a", 0, 0, 0], ["Au", "2a", 0, 0, 0.3888], ["Zn", "4b", 0, 0.5, 0.2375], ["Si", "2a", 0, 0, 0.6112]], "relaxed_in": "r²SCAN", "starting_structure": "a guess, made by putting other elements into a known structure and scaling its cell"}, "ground_state": {"method": "r²SCAN", "program": "our DFT code", "energy_above_hull_meV_per_atom": 0, "magnetic_order": "none"}, "notes_on_the_results": {"notes": ["Within 1.5 eV of the Fermi level the density of states, per eV and atom and averaged over about 0.1 eV, is highest (0.41) at −0.90 eV. Within 1.5 eV of the Fermi level it is lowest (0.20) at the upper end of that range.", "The rest of the states lies in shells that aren't named, such as most elements' outer s, or in no orbital, as between the atoms. At the Fermi level it is so large that the named shells are a poor description. Most metals' empty p shells aren't projected on, so their neighbours' counts and shares take in part of that weight."]}, "run_times": {"this_property": ["Our DFT code, r²SCAN single point with density of states, 2 runs (5 atoms, 9×9×9 k-mesh, 17×17×17 k-mesh for the density of states): 52 to 55 s each on 4 vCPUs (AMD EPYC).", "Of these, the runs added for the analysis of the shells (methods run: r²SCAN) used 3.5 vCPU-minutes.", "Of these, the runs added for the analysis of the Fermi level (methods run: r²SCAN) used 3.7 vCPU-minutes.", "A calculation may also rest on runs that weren't added for it."]}}